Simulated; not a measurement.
{"formula": "C13H13NO2", "space_group": "P-1", "property": "electric field gradients and quadrupole couplings", "method": {"name": "r²SCAN+rVV10", "program": "dft", "known_error": "In our tests on 74 crystals, 83 quadrupole couplings of various elements lay typically 10% from the measured ones, and within 25% four times in five, though small ones can be far off."}, "notes": ["The gradients are for atoms at rest. Vzz is the tensor's principal value of largest size. A coupling is the size of eQVzz/h, for the isotope's tabulated quadrupole moment Q (Stone, IAEA, INDC(NDS)-0833, 2021). A site's number counts its element's sites in the structure's order.", "Our tests had no ²H, and no ¹⁴N in a molecule. Where water or a CH₃, NH₃ or NH₄ group turns, a measured coupling is an average, and can be far smaller.", "The remaining notes are on the crystal's structure and ground state.", "In a crystal of molecules, the gap in r²SCAN+rVV10 was typically 35 to 45% narrower than by G₀W₀ in our tests."], "caution": "Some of these results are doubtful; see the notes after them.", "values": {"sites": {"C1": {"Vzz_1e21_V_per_m2": 1.56, "asymmetry": 0.35}, "C2": {"Vzz_1e21_V_per_m2": 1.03, "asymmetry": 0.94}, "C3": {"Vzz_1e21_V_per_m2": -4.05, "asymmetry": 0.29}, "C4": {"Vzz_1e21_V_per_m2": 3.09, "asymmetry": 0.45}, "C5": {"Vzz_1e21_V_per_m2": 0.53, "asymmetry": 0.68}, "C6": {"Vzz_1e21_V_per_m2": 3.45, "asymmetry": 0.39}, "C7": {"Vzz_1e21_V_per_m2": -0.67, "asymmetry": 0.49}, "C8": {"Vzz_1e21_V_per_m2": 1.56, "asymmetry": 0.89}, "C9": {"Vzz_1e21_V_per_m2": -3.69, "asymmetry": 0.39}, "C10": {"Vzz_1e21_V_per_m2": 2.65, "asymmetry": 0.21}, "C11": {"Vzz_1e21_V_per_m2": 0.78, "asymmetry": 0.69}, "C12": {"Vzz_1e21_V_per_m2": 3.77, "asymmetry": 0.11}, "C13": {"Vzz_1e21_V_per_m2": -0.46, "asymmetry": 0.47}, "H1": {"Vzz_1e21_V_per_m2": 2.78, "asymmetry": 0.04, "isotope": "2H", "quadrupole_coupling_size_MHz": 0.192, "highest_NQR_line_MHz": 0.146}, "H2": {"Vzz_1e21_V_per_m2": 2.75, "asymmetry": 0.02, "isotope": "2H", "quadrupole_coupling_size_MHz": 0.19, "highest_NQR_line_MHz": 0.144}, "H3": {"Vzz_1e21_V_per_m2": 2.93, "asymmetry": 0.07, "isotope": "2H", "quadrupole_coupling_size_MHz": 0.202, "highest_NQR_line_MHz": 0.155}, "H4": {"Vzz_1e21_V_per_m2": 2.82, "asymmetry": 0.04, "isotope": "2H", "quadrupole_coupling_size_MHz": 0.195, "highest_NQR_line_MHz": 0.148}, "H5": {"Vzz_1e21_V_per_m2": 2.7, "asymmetry": 0.04, "isotope": "2H", "quadrupole_coupling_size_MHz": 0.186, "highest_NQR_line_MHz": 0.142}, "H6": {"Vzz_1e21_V_per_m2": 2.7, "asymmetry": 0.02, "isotope": "2H", "quadrupole_coupling_size_MHz": 0.186, "highest_NQR_line_MHz": 0.141}, "H7": {"Vzz_1e21_V_per_m2": 2.76, "asymmetry": 0.02, "isotope": "2H", "quadrupole_coupling_size_MHz": 0.191, "highest_NQR_line_MHz": 0.144}, "H8": {"Vzz_1e21_V_per_m2": 2.69, "asymmetry": 0.04, "isotope": "2H", "quadrupole_coupling_size_MHz": 0.186, "highest_NQR_line_MHz": 0.142}, "H9": {"Vzz_1e21_V_per_m2": 2.72, "asymmetry": 0.01, "isotope": "2H", "quadrupole_coupling_size_MHz": 0.188, "highest_NQR_line_MHz": 0.142}, "H10": {"Vzz_1e21_V_per_m2": 2.78, "asymmetry": 0.01, "isotope": "2H", "quadrupole_coupling_size_MHz": 0.192, "highest_NQR_line_MHz": 0.145}, "H11": {"Vzz_1e21_V_per_m2": 2.71, "asymmetry": 0.02, "isotope": "2H", "quadrupole_coupling_size_MHz": 0.188, "highest_NQR_line_MHz": 0.141}, "H12": {"Vzz_1e21_V_per_m2": 2.85, "asymmetry": 0.04, "isotope": "2H", "quadrupole_coupling_size_MHz": 0.197, "highest_NQR_line_MHz": 0.15}, "H13": {"Vzz_1e21_V_per_m2": 2.68, "asymmetry": 0.02, "isotope": "2H", "quadrupole_coupling_size_MHz": 0.185, "highest_NQR_line_MHz": 0.14}, "O1": {"Vzz_1e21_V_per_m2": 14.7, "asymmetry": 0.04, "isotope": "17O", "quadrupole_coupling_size_MHz": 9.09, "highest_NQR_line_MHz": 2.73}, "O2": {"Vzz_1e21_V_per_m2": -13.8, "asymmetry": 0.16, "isotope": "17O", "quadrupole_coupling_size_MHz": 8.57, "highest_NQR_line_MHz": 2.56}, "N": {"Vzz_1e21_V_per_m2": -9.16, "asymmetry": 0.15, "Vzz_axis": "at 58° to its shortest bond (to C)", "isotope": "14N", "quadrupole_coupling_size_MHz": 4.53, "highest_NQR_line_MHz": 3.56}}}, "structure": {"cell": {"a": 7.285, "b": 7.231, "c": 10.737, "alpha": 81.45, "beta": 86.81, "gamma": 62.56}, "sites": [["C", "2i", 0.0321, 0.2091, 0.0715], ["C", "2i", 0.0485, 0.8124, 0.6963], ["C", "2i", 0.0717, 0.2108, 0.1922], ["C", "2i", 0.1639, 0.2355, 0.9741], ["C", "2i", 0.2051, 0.2415, 0.6331], ["C", "2i", 0.2523, 0.2549, 0.7651], ["C", "2i", 0.3197, 0.3164, 0.5312], ["C", "2i", 0.3331, 0.2626, 0.0084], ["C", "2i", 0.3737, 0.2607, 0.1392], ["C", "2i", 0.4257, 0.2825, 0.7908], ["C", "2i", 0.436, 0.6912, 0.3121], ["C", "2i", 0.4631, 0.2872, 0.9148], ["C", "2i", 0.4536, 0.7744, 0.4309], ["H", "2i", 0.0394, 0.0371, 0.363], ["H", "2i", 0.0372, 0.3257, 0.6187], ["H", "2i", 0.0991, 0.8126, 0.9506], ["H", "2i", 0.0791, 0.6886, 0.6391], ["H", "2i", 0.1936, 0.8023, 0.7256], ["H", "2i", 0.2499, 0.0752, 0.6294], ["H", "2i", 0.2512, 0.4884, 0.5173], ["H", "2i", 0.2769, 0.7657, 0.2756], ["H", "2i", 0.3039, 0.2723, 0.4409], ["H", "2i", 0.3663, 0.735, 0.5072], ["H", "2i", 0.3865, 0.9462, 0.4136], ["H", "2i", 0.4067, 0.691, 0.0602], ["H", "2i", 0.4785, 0.5233, 0.3337], ["O", "2i", 0.2367, 0.2357, 0.2253], ["O", "2i", 0.5159, 0.2781, 0.1803], ["N", "2i", 0.1247, 0.2334, 0.8537]], "relaxed_in": "r²SCAN+rVV10", "starting_structure": "a measured one from the Crystallography Open Database"}, "ground_state": {"method": "r²SCAN+rVV10", "program": "dft", "energy_above_hull_meV_per_atom": 157, "magnetic_order": "none"}, "notes_on_the_results": {"notes": ["By Löwdin's projections, N's p orbital along the axis of Vzz holds 1.62 electrons, and the two across it 1.15 each on average. These counts move charge from anions to cations, so they compare only between sites with like neighbours, and to about 0.03 electron. In our tests such counts followed large changes of a gradient, but not always those of about 10%.", "Where the asymmetry is near 1, Vzz's sign and axis say little.", "The remaining notes are on the crystal's structure and ground state.", "Its volume ends 8% smaller than in the measured structure from which it began. The calculation leaves out thermal and zero-point expansion."]}, "run_times": {"this_property": ["r²SCAN+rVV10 single point with electric field gradients (58 atoms, 75 k-points): 27 s on 16 vCPUs (Intel Xeon).", "r²SCAN+rVV10 single point (58 atoms, 75 k-points): 16 s on 16 vCPUs (AMD EPYC).", "Together these used 11 vCPU-minutes."]}}